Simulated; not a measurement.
{"formula": "Tl2Mn3Br8", "space_group": "C2/m", "property": "orbital make-up of the electronic states", "method": {"name": "r²SCAN+U+rVV10 (U = 1.7 eV on Mn), with Löwdin's projections of the states", "program": "our DFT code", "known_error": "In our tests on eleven compounds of Cr to Ni, VASP's U, which acts on other orbitals than our DFT code's, gave the d states 1 to 9 points more of the valence edge, in one made the lowest empty state another band's, and moved the d states' centre up by up to 0.4 eV and the anion's p down by up to 0.6 in the five where those were compared, while another choice of orbitals often changes a share by 10 to 60% of itself."}, "notes": ["Our DFT code projects the states on free atoms' orbitals, made orthogonal by Löwdin's method, and our own script averages over energy, so counts and shares are approximate.", "A shell's centre is the mean energy of the middle 80% of its filled states, over all its element's atoms, and its marks are the means around their 10% and 90% points. Its count includes its share of the bonds, so a formally empty shell has one too.", "Energies are from the valence-band top, and states are counted down to −12 eV, or −17 for Tl 6s, Tl 6p and Br 4p. A shell may have gaps between its marks, so its centre is a mean and needn't be a level. Weight in a distant band can pull a mark far out, and the centre too.", "The U lowers the filled states of the shell that it acts on and raises the empty ones, so these figures depend on its size.", "The shares of the highest filled and the lowest empty state are means over any states that are degenerate with them. Those within 0.3 eV can differ, since a flatter band nearby can outweigh that state.", "The rest of the states lies in shells that aren't named, such as most elements' outer s, or in no orbital, as between the atoms. Most metals' empty p shells aren't projected on, so their neighbours' counts and shares take in part of that weight.", "These states are calculated without spin–orbit coupling, which would split Br 4p and Tl 6p.", "The remaining notes are on the crystal's structure and ground state.", "In our tests on five chlorides and bromides, the gap in r²SCAN with a U was up to 1.5 eV too narrow.", "With spin–orbit coupling a gap in r²SCAN+U+rVV10 is usually too narrow, so it needn't be nearer the real one than the gap without.", "r²SCAN+U+rVV10 can choose the wrong magnetic order, or give one to a crystal that really has none."], "values": {"filled_shells": {"Tl 6s": {"electrons_per_atom": 2.0, "centre_eV": -3.63, "lower_mark_eV": -5.0, "upper_mark_eV": -0.5}, "Tl 6p": {"electrons_per_atom": 0.8, "centre_eV": null, "lower_mark_eV": null, "upper_mark_eV": -1.1}, "Mn 3d": {"electrons_per_atom": 5.2, "centre_eV": -3.36, "lower_mark_eV": -4.2, "upper_mark_eV": -1.3}, "Br 4p": {"electrons_per_atom": 5.5, "centre_eV": -2.13, "lower_mark_eV": -4.0, "upper_mark_eV": -0.7}}, "shares_within_0.3_eV_of_the_valence_band_top_percent": {"Br 4p": 72, "Mn 3d": 17, "Tl 6s": 9, "Tl 6p": 1, "the rest": 1}, "shares_within_0.3_eV_of_the_conduction_band_bottom_percent": {"Mn 3d": 55, "Tl 6p": 30, "Br 4p": 3, "the rest": 11}, "shares_of_the_highest_filled_state_percent": {"Br 4p": 71, "Mn 3d": 14, "Tl 6s": 13, "Tl 6p": 1, "the rest": 1}, "shares_of_the_lowest_empty_state_percent": {"Tl 6p": 43, "Mn 3d": 40, "Br 4p": 3, "the rest": 13}}, "structure": {"cell": {"a": 15.864, "b": 7.86, "c": 6.881, "beta": 106.99}, "sites": [["Tl", "4i", 0.2601, 0, 0.8335], ["Mn", "2a", 0, 0, 0], ["Mn", "4h", 0, 0.2603, 0.5], ["Br", "4i", 0.0993, 0, 0.3977], ["Br", "4i", 0.3916, 0, 0.5539], ["Br", "8j", 0.096, 0.2396, 0.8918]], "relaxed_in": "r²SCAN+U+rVV10 (U = 1.7 eV on Mn)", "starting_structure": "a calculated one from the Alexandria database"}, "ground_state": {"method": "r²SCAN+U+rVV10", "program": "our DFT code", "energy_above_hull_meV_per_atom": 49, "magnetic_order": "antiferromagnetic"}, "notes_on_the_results": {"notes": ["Part of Tl 6p lies far down, among the s bands, which pull its lower mark down to −14.4 eV, and can pull its centre too, which comes out at −4.70 eV, so neither is given as a value."]}, "run_times": {"this_property": ["Our DFT code, r²SCAN+U+rVV10 single point with density of states (26 atoms, 36 k-points, 252-point k-mesh for the density of states, spin-polarised): 9.0 min on 16 vCPUs (Intel Xeon)."]}}